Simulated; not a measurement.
{"formula": "BaAu2SbAs", "space_group": "P2_1/m", "property": "electric field gradients and quadrupole couplings", "method": {"name": "r²SCAN+rVV10", "program": "dft", "known_error": "These runs use's own PAW data, which differ from the ground state's."}, "notes": ["The gradients are for atoms at rest. Vzz is the tensor's principal value of largest size. A coupling is the size of eQVzz/h, for the isotope's tabulated quadrupole moment Q (Stone, IAEA, INDC(NDS)-0833, 2021). A site's number counts its element's sites in the structure's order.", "Spin–orbit coupling is left out, which can move the gradients at and beside Au and Sb. In our tests it moved some heavy elements' by next to nothing, and Bi's in Bi₂Se₃ by over half."], "caution": "Some of these results are doubtful; see the notes after them.", "values": {"sites": {"Ba": {"Vzz_1e21_V_per_m2": -2.76, "asymmetry": 0.42, "isotope": "137Ba", "quadrupole_coupling_size_MHz": 15.8, "highest_NQR_line_MHz": 8.1}, "Au1": {"Vzz_1e21_V_per_m2": 3.97, "asymmetry": 0.19, "Vzz_axis": "along a", "isotope": "197Au", "quadrupole_coupling_size_MHz": 52.5, "highest_NQR_line_MHz": 26.4}, "Au2": {"Vzz_1e21_V_per_m2": 3.06, "asymmetry": 0.02, "Vzz_axis": "at 64° to its shortest bond (to Sb)", "isotope": "197Au", "quadrupole_coupling_size_MHz": 40.4, "highest_NQR_line_MHz": 20.2}, "Sb": {"Vzz_1e21_V_per_m2": -6.97, "asymmetry": 0.6, "isotope": "121Sb", "quadrupole_coupling_size_MHz": 91.5, "highest_NQR_line_MHz": 25.9}, "As": {"Vzz_1e21_V_per_m2": -13.0, "asymmetry": 0.31, "isotope": "75As", "quadrupole_coupling_size_MHz": 97.8, "highest_NQR_line_MHz": 49.7}}}, "structure": {"cell": {"a": 4.886, "b": 4.757, "c": 10.537, "beta": 91.39}, "sites": [["Ba", "2e", 0.2377, 0.25, 0.2618], ["Au", "2e", 0.2527, 0.25, 0.6066], ["Au", "2e", 0.8121, 0.25, 0.0018], ["Sb", "2e", 0.3048, 0.25, 0.869], ["As", "2e", 0.7495, 0.25, 0.5012]], "relaxed_in": "r²SCAN+rVV10", "starting_structure": "a calculated one from the Open Quantum Materials Database"}, "ground_state": {"method": "r²SCAN+rVV10", "program": "dft", "energy_above_hull_meV_per_atom": 0, "magnetic_order": "none"}, "notes_on_the_results": {"notes": ["At Au1, a coarser mesh of k-points changes the gradient by 6%.", "By Löwdin's projections in the DFT code, Au1's d orbitals hold 9.57 electrons, and dxy + dx²−y² − (dxz + dyz)/2 − dz² is +0.01, with z along the axis of Vzz; Au2's d orbitals hold 9.68 electrons, and dxy + dx²−y² − (dxz + dyz)/2 − dz² is −0.02, with z along the axis of Vzz. These counts move charge from anions to cations, so they compare only between sites with like neighbours, and to about 0.03 electron. A positive imbalance makes Vzz more positive, but uneven p orbitals, which aren't counted, often outweigh it.", "The gradient at Au1 and Au2 is less sure than the known error says. Those of linear gold(I) were 11 to 38% too small, and those of square-planar gold(III) up to 1.9 mm/s off, most of all where the measured one is near zero.", "At Ba, Sb and As, a coarser mesh of k-points may change the gradient by up to a quarter, or by 0.04 × 10²¹ V/m² where it is small."]}, "run_times": {"this_property": ["r²SCAN+rVV10 single point with electric field gradients (10 atoms, 1,620 k-points): 47 s on 16 vCPUs (Intel Xeon).", "r²SCAN+rVV10 single point with electric field gradients on a coarser k-mesh as a check (10 atoms, 770 k-points): 3.7 min on 4 vCPUs (Intel Xeon).", "r²SCAN+rVV10 single point (10 atoms, 360 k-points): 23 s on 16 vCPUs (AMD EPYC).", "Together these used 34 vCPU-minutes."]}}